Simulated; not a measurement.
{"formula": "TaNbSe4", "space_group": "P-6m2", "property": "optical response and colour of a metal", "method": {"name": "r²SCAN+rVV10", "program": "dft", "known_error": "In our tests on 21 metals, its reflectance near 633 nm missed the measured one by 4 percentage points in the median, but by 19 to 28 in copper, TiN and AuAl₂, and in an earlier test by 38 in VN."}, "notes": ["The spectrum is that of independent particles, without local fields or spin–orbit coupling. The free electrons' damping isn't calculated, but taken as 0.1 eV. The transitions between bands are smeared by 0.1 eV, and their lifetimes, which would smooth peaks and dips, are left out.", "A reflectance is a flat surface's at normal incidence, and the colour is that of its mirror reflection in daylight. They and ε are means over polarisations. The film is free-standing and has that mean ε, and the sunlight is AM1.5G. The sphere is far smaller than the wavelength, and a value for a range is a mean over photon energy. The dip is the lowest clear local minimum from 390 to 750 nm, and its place is only rough.", "These are the figures of the magnetic order that is given, and can change much with that order. The plasma energy and colour can be far off if the moments are false. Local fields would change ε most for light polarised perpendicular to its layers.", "The lowest plasmon is taken as the first energy at which ε₁ rises through zero with an ε₂ under 2, or under 5 if that zero is sharp. The strongest peak of energy loss can lie far higher.", "The remaining notes are on the crystal's structure and ground state.", "r²SCAN+rVV10 can give a metal moments that are too large, or that the real one lacks, and can choose the wrong order."], "caution": "The crystal's structure or ground state is in some doubt; see the notes after the results.", "structure": {"cell": {"a": 3.462, "c": 13.014}, "sites": [["Ta", "1a", 0, 0, 0], ["Nb", "1d", "1/3", "2/3", 0.5], ["Se", "2g", 0, 0, 0.3715], ["Se", "2h", "1/3", "2/3", 0.1278]], "relaxed_in": "r²SCAN+rVV10", "starting_structure": "a calculated one from the Open Quantum Materials Database"}, "values": {"unscreened_plasma_energy_of_free_electrons_eV": 1.76, "least_unscreened_plasma_energy_over_polarisations_eV": 1.19, "polarisation_of_plasmon_and_onset": "across c", "lowest_plasmon_eV": 0.56, "interband_onset_eV": null, "width_of_clear_window_above_plasmon_eV": 0.55, "reflectance_percent": {"450 nm": 36, "550 nm": 32, "633 nm": 30, "650 nm": 30}, "permittivity_at_633_nm": {"ε1": 10, "ε2": 5.1}, "dip_in_reflectance": {"wavelength_nm": 610, "reflectance_percent": 30}, "interband_ε2": {"0.5 eV": 0.4, "0.75 eV": 0.16, "1 eV": 0.34, "1.25 eV": 5.8, "1.5 eV": 5.2, "2 eV": 4.9, "3 eV": 7.9, "5 eV": 11}, "colour_CIELAB": {"L*": 63, "a*": -1, "b*": -5, "C*": 5}, "sunlight_absorbed_by_an_opaque_piece_percent": 69, "daylight_through_a_10_nm_film_percent": 51, "width_of_hyperbolic_range_eV": 0.02, "absorption_of_a_small_sphere_in_water_um2_per_um3": {"400 to 700 nm": 6.3, "700 to 1350 nm": 2.8}, "mean_interband_ε2_from_800_to_2500_nm": 2.3}, "ground_state": {"method": "r²SCAN+rVV10", "program": "dft", "energy_above_hull_meV_per_atom": 2, "magnetic_order": "ferromagnetic", "kind_of_order_is_decided_in_this_method": false}, "notes_on_the_results": {"notes": ["The free electrons' plasma energy is 1.76 eV (2.0 across c and 1.2 along c). The plasmon is given for light polarised across c, where the crystal conducts best. With the transitions between bands, the lowest plasmon lies at 0.56 eV, where that polarisation's ε₁ rises through zero and ε₂, with the free electrons' part, is 2.2. With such a loss a zero counts only if its width is under a fifth of its energy, and this one's width is 0.09 eV, which depends on the assumed damping. By axis, the lowest plasmons are: 0.56 eV across c and 0.45 eV along c.", "Up to 8 eV, the mean ε₂ of the transitions between bands has local peaks of 13 at 4.5 eV and 13 at 5.6 eV. For light polarised across c, the ε₂ of the transitions between bands is already over 1 at 0.3 eV, the lowest energy that is looked at, so no onset is given. But it falls under 1 higher up. Counting only energies below 5 eV, it stays there longest from 0.44 eV, and that stretch ends at 1.12 eV. It stays under 1 from the plasmon up to 1.12 eV, which is a clear window of 0.55 eV.", "At 633 nm, by axis, ε is 12 + 6.6i across c and 6.9 + 2.0i along c. Depending on the polarisation, it reflects 34% across c and 21% along c, a contrast of 13 points.", "Between 0.5 and 5 eV, a small sphere of it in water absorbs with its most prominent peak at 0.51 eV, where its cross-section for each volume is 12 μm² per μm³ and ε is −3.1 + 3.1i for the polarisation that absorbs most. By 5 eV that cross-section has risen further, to 36. The sphere's plasmon needs ε₁ near −3.5 and a small ε₂.", "From 7.35 eV to 8 eV, the highest that is looked at, ε₁ is negative for one polarisation and positive for another, and that is the widest of several such stretches. But to count as hyperbolic it has to be larger in size than ε₂ in both, and no such range is 0.05 eV wide. Within that stretch it comes nearest at 7.84 eV, where ε is −0.77 + 4.1i across c and 1.1 + 6.9i along c.", "The remaining notes are on the crystal's structure and ground state.", "The magnetic order is undecided, since the lowest states are too close to rank with confidence."]}, "run_times": {"this_property": ["r²SCAN+rVV10 single point with independent-particle optics (6 atoms, 784 k-points, 95 bands, k·p interpolation between the k-points, spin-polarised): 2.1 min on 4 vCPUs (AMD EPYC)."]}}